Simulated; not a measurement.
{"formula": "YP5", "space_group": "P2_1/m", "property": "a calculation that gave no result", "of": {"calculation": "a search for hops in a learned potential", "settings": {"ion": "Y", "by": "interstitial"}}, "method": {"name": "a search for hops in a learned potential, for the crystal as relaxed in r²SCAN", "program": "UPET 0.3.1, and the DFT code"}, "caution": "The crystal's structure or ground state is in some doubt; see the notes after the results.", "structure": {"cell": {"a": 4.97, "b": 9.419, "c": 5.367, "beta": 102.24}, "sites": [["Y", "2e", 0.003, 0.25, 0.3475], ["P", "2e", 0.2809, 0.25, 0.8936], ["P", "4f", 0.2881, 0.5287, 0.4035], ["P", "4f", 0.3847, 0.5919, 0.0456]], "relaxed_in": "r²SCAN", "starting_structure": "a calculated one from the Materials Project"}, "ground_state": {"method": "r²SCAN", "program": "dft", "energy_above_hull_meV_per_atom": 0, "magnetic_order": "none"}, "notes_on_the_results": {"notes": ["No barrier is given for interstitial Y, since the search in the learned potential failed to reach the saddle of a hop that may decide the barrier, and a second search, in PET-OMat, gave no sound path either. So DFT had no sound path to calculate. The search ran in the learned potential PET-MAD, in a supercell of 48 atoms that repeats every 10.2 Å, with the crystal's lattice held. The interstitial and its saddles were then relaxed again in a cell of 288 atoms (18.6 Å), whose energies are given. The potential has no notion of charge. The interstitial can rest in several forms. Form A is a pair of Y atoms 3.60 Å apart that share one Y site. Form B, which is 0.24 eV higher, is at (0.52, 0.25, 0.39), with 8 P at 2.69 to 3.01 Å and 2 Y at 3.04 to 3.17 Å. Form C, which is 0.84 eV higher, is at (0.14, 0.06, 0.87), with 7 P at 2.57 to 2.94 Å and 3 Y at 3.33 to 3.47 Å. Form D, which is 0.94 eV higher, is at (0.81, 0.04, 0.03), with 8 P at 2.64 to 3.07 Å, 1 more P at 3.32 Å and 2 Y at 3.35 to 3.67 Å (1 atom of P has moved 2.1 Å). Energies are counted from the interstitial's lowest form. The interstitial's lowest hops are one from form C to form D, of 1.03 Å along ⟨122⟩, with its saddle at 1.29 eV; one from form B to form C, of 3.54 Å, at 1.51 eV in the smaller cell; one from form A to form D, in which 2 atoms move together, by 3.48 and 1.98 Å, at 1.51 eV; one from form C to form C, of 2.37 Å, at 1.51 eV; one from form C to form D, of 2.02 Å, at 1.51 eV. A saddle that is given only for the smaller cell couldn't be followed into the larger. Of 40 candidate hops, 23 were followed to a saddle, and 7 of those proved to be several hops in a row. The search dropped 1 of the 40 beforehand, for lying over about 5 eV halfway or for sliding to another resting place. As the potential relaxes them, without DFT, the hops that it followed to a saddle cross the crystal along b at 1.51 eV, which is at best an upper limit. That figure doesn't count as a value. Halfway along, and roughly relaxed by the potential in the smaller cell, 2 hops whose saddles weren't reached lie at 0.13 eV (though its saddle is probably over 0.24) and 0.30 eV. The search broke down there, so that is no result. The search was then repeated with PET-OMat as the potential. As the potential relaxes them, without DFT, the hops that it followed to a saddle cross the crystal along a at 1.54 eV, which is at best an upper limit. That figure doesn't count as a value. Halfway along, and roughly relaxed by the potential in the smaller cell, one hop whose saddle wasn't reached lies at 0.32 eV. The search broke down there, so that is no result. Every barrier, place, length and energy here, but the perfect crystal's, comes from structures that the learned potential relaxed and DFT didn't. Fixed settings of the search for hops, unless a run says otherwise: BFGS relaxes the defect's forms to 0.015 eV/Å or for 150 steps, whichever comes first. Each hop is first relaxed halfway along, in up to 5 of the roomiest ways past the atoms in between. Only hops that may bear on a barrier, and a few more, get a band, by one of those ways. Another way gets one only if its middle lies below that band's top, so a lower way can be missed. A band starts with 5 to 9 images between its ends, and has springs of 1 eV/Å² and the improved tangent. FIRE moves it to 0.3 eV/Å or for 25 steps, and then, with its top image climbing and looser limits for the others, to 0.04 eV/Å or for 80 steps. A band that passes a resting place is split there. A top image that hasn't settled is then moved on its own, by BFGS. A hop is given up if its ends relax to other places, if over 0.12 eV/Å is left on its top image, or if an atom jumps over 2.2 Å between images. In a larger cell BFGS relaxes each form and saddle to 0.01 eV/Å or for 110 steps, with a saddle kept from moving along its unstable mode, or along its band if none is found. It counts as lost there if its fastest atom's distance to one of its 4 nearest neighbours changes by over 0.3 Å. Any band still running 120 minutes into the search is stopped, and so is any relaxation at 180 minutes. Fixed settings of the denser bands in PET-MAD: up to 12 hops that still have no saddle, and may decide the easiest path or the barrier that was asked for, get such bands from two starts, and keep the lower. Those have 7 to 35 images between their ends, whatever number the run has set, and springs of 5 eV/Å². FIRE moves them whole for up to 250 steps, and only then do their top images climb, by BFGS. They are given up 220 minutes into the search, and in this potential the search's other two limits on time are 180 minutes longer than usual. Within one search, any second potential only recalculates the energies, with no atom moved, and its figures aren't given here.", "The remaining notes are on the crystal's structure and ground state.", "In r²SCAN, a gap as narrow as this crystal's is often half the real one, or less."]}, "run_times": {"this_calculation": ["The learned potential PET-MAD, relaxations and nudged elastic bands for an interstitial's hops, then single points of the smaller cell in PET-OMat (49 atoms, at least 23 paths, minima and saddles relaxed again with 289 atoms): 4.1 h on 16 vCPUs (AMD EPYC).", "The learned potential PET-OMat, relaxations and nudged elastic bands for an interstitial's hops, then single points of the smaller cell in PET-MAD (49 atoms, at least 24 paths, minima and saddles relaxed again with 289 atoms): 3.5 h on 16 vCPUs (AMD EPYC).", "Together these used 122 vCPU-hours."]}}